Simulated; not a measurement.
{"formula": "MgZn2WO6", "space_group": "R3", "property": "electronic permittivity and Born charges", "method": {"name": "HSE06 perturbation theory, with the ions held, on the structure from r²SCAN", "program": "dft", "known_error": "In our tests of HSE06 on 19 crystals without moments, the electronic permittivity was typically 2% from the measured one, and at worst 35% too low."}, "notes": ["The indices and the reflectance, at normal incidence, hold well below the gap and above the vibrations, and the polarisability is by Clausius and Mossotti's relation. A single permittivity is a mean over directions, and the single index and the reflectance follow from the mean electronic permittivity. The principal indices are listed lowest first, and the birefringence is their spread.", "Tensors have x along a and y in the plane of a and b, and a Born tensor is that of the atom at its site's listed position, with a row for each direction of the field. An element's sites are numbered in the structure's order.", "The structure's stability wasn't tested in HSE06.", "The values leave out spin–orbit coupling.", "The remaining notes are on the crystal's structure and ground state.", "In a wide-gap oxide of Ti, V, Nb, Ta, Mo or W, the gap in r²SCAN is typically 0 to 15% below the measured edge of absorption, by our tests."], "structure": {"cell": {"a": 5.166, "c": 13.817}, "sites": [["Mg", "3a", 0, 0, 0], ["Zn", "3a", 0, 0, 0.2451], ["Zn", "3a", 0, 0, 0.709], ["W", "3a", 0, 0, 0.4974], ["O", "9b", 0.0178, 0.7167, 0.5931], ["O", "9b", 0.0376, 0.3449, 0.0958]], "relaxed_in": "r²SCAN", "starting_structure": "a calculated one from the Alexandria database"}, "values": {"electronic_permittivity": 4.27, "refractive_index": 2.07, "principal_refractive_indices": [2.055, 2.072, 2.072], "birefringence": 0.017, "reflectance_below_the_gap": 0.121, "electronic_polarisability_Å3_per_formula_unit": 13.3, "electronic_permittivity_tensor": [[4.29, 0, 0], [0, 4.29, 0], [0, 0, 4.22]], "born_charges_e": [{"site": "Mg", "mean": 2.57, "tensor": [[2.54, 0.42, 0], [-0.42, 2.54, 0], [0, 0, 2.64]]}, {"site": "Zn1", "mean": 2.22, "tensor": [[2.49, -0.27, 0], [0.27, 2.49, 0], [0, 0, 1.68]]}, {"site": "Zn2", "mean": 2.51, "tensor": [[2.31, -0.38, 0], [0.38, 2.31, 0], [0, 0, 2.92]]}, {"site": "W", "mean": 7.03, "tensor": [[7.08, 0.51, 0], [-0.51, 7.08, 0], [0, 0, 6.94]]}, {"site": "O1", "mean": -2.38, "tensor": [[-1.83, 0.38, -0.56], [0.46, -2.82, 0.78], [-0.52, 0.58, -2.51]]}, {"site": "O2", "mean": -2.39, "tensor": [[-2.07, -0.91, -0.7], [-0.8, -2.9, -0.99], [-0.78, -1.05, -2.22]]}]}, "ground_state": {"method": "r²SCAN", "program": "dft", "energy_above_hull_meV_per_atom": 65, "magnetic_order": "none"}, "run_times": {"this_property": ["HSE06 single point (10 atoms, 3×3×3 k-mesh): 11 s on 16 vCPUs (Intel Xeon).", "HSE06 DFPT permittivity and Born charges with their ground state (10 atoms, 3×3×3 k-mesh, further k-points of its own for the field's response): 18 s on 16 vCPUs (AMD EPYC).", "Together these used 7.7 vCPU-minutes."]}}